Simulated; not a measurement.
{"formula": "Li14P2O3N6", "space_group": "P-3", "property": "infrared spectrum", "method": {"name": "r²SCAN, from the harmonic vibrations at Γ and the Born charges", "program": "dft", "known_error": "In our tests of r²SCAN on 200 measured infrared and Raman lines of 41 crystals, half of the frequencies were within 1.6% and nine in ten within 7%, soft ones worst, but no intensity was compared with a measurement."}, "notes": ["By symmetry, the optical modes are 12Ag + 12Eg, seen in Raman spectra alone; and 12Au + 12Eu, seen in infrared spectra alone.", "Only a few kinds of bond are examined in naming a mode's motion, so it may also stretch others.", "The lines are at their harmonic, transverse frequencies. Stability away from Γ wasn't calculated. Intensities are areas, averaged over directions and for a mole of the formula as it's written. A relative one has the largest as 100, and is null where symmetry forbids the line. Brackets give the direction of the field that is absorbed. Only the main shares of the kinetic energy are given.", "The remaining notes are on the crystal's structure and ground state.", "The gap in r²SCAN is typically 20 to 30% too narrow, by our tests."], "structure": {"cell": {"a": 5.633, "c": 7.966}, "sites": [["Li", "2c", 0, 0, 0.2503], ["Li", "6g", 0.0452, 0.3526, 0.0893], ["Li", "6g", 0.0809, 0.7035, 0.4087], ["P", "2d", "1/3", "2/3", 0.7274], ["O", "1a", 0, 0, 0], ["O", "2d", "1/3", "2/3", 0.9472], ["N", "6g", 0.0698, 0.694, 0.6748]], "relaxed_in": "r²SCAN", "starting_structure": "a calculated one from the Materials Project"}, "values": {"infrared_active_lines": 24, "strongest_line_cm-1": 965, "its_intensity_km_per_mol": 4663, "total_intensity_km_per_mol": 16162, "highest_polar_longitudinal_frequency_cm-1": 1063, "lines": [{"frequency_cm-1": 195, "symmetry": "Eg", "relative_intensity": null, "raman_active": true, "kinetic_energy": "N 46%, P 31%, Li 21%", "motion": "shifts PON₃ groups"}, {"frequency_cm-1": 220, "symmetry": "Eu (⊥ c)", "relative_intensity": 5, "raman_active": false, "kinetic_energy": "Li 64%, N 17%, O 16%"}, {"frequency_cm-1": 245, "symmetry": "Ag", "relative_intensity": null, "raman_active": true, "kinetic_energy": "Li 48%, P 28%, N 18%"}, {"frequency_cm-1": 265, "symmetry": "Au (∥ c)", "relative_intensity": 0, "raman_active": false, "kinetic_energy": "Li 90%"}, {"frequency_cm-1": 282, "symmetry": "Eg", "relative_intensity": null, "raman_active": true, "kinetic_energy": "Li 62%, O 22%"}, {"frequency_cm-1": 293, "symmetry": "Eu (⊥ c)", "relative_intensity": 4, "raman_active": false, "kinetic_energy": "Li 55%, O 30%"}, {"frequency_cm-1": 308, "symmetry": "Ag", "relative_intensity": null, "raman_active": true, "kinetic_energy": "Li 70%, N 16%"}, {"frequency_cm-1": 314, "symmetry": "Eg", "relative_intensity": null, "raman_active": true, "kinetic_energy": "Li 94%"}, {"frequency_cm-1": 321, "symmetry": "Eu (⊥ c)", "relative_intensity": 11, "raman_active": false, "kinetic_energy": "Li 48%, O 35%"}, {"frequency_cm-1": 324, "symmetry": "Eg", "relative_intensity": null, "raman_active": true, "kinetic_energy": "Li 46%, O 36%, N 16%"}, {"frequency_cm-1": 330, "symmetry": "Au (∥ c)", "relative_intensity": 0, "raman_active": false, "kinetic_energy": "N 56%, O 23%", "motion": "turns PON₃ groups"}, {"frequency_cm-1": 345, "symmetry": "Ag", "relative_intensity": null, "raman_active": true, "kinetic_energy": "Li 61%, N 25%"}, {"frequency_cm-1": 366, "symmetry": "Eu (⊥ c)", "relative_intensity": 2, "raman_active": false, "kinetic_energy": "Li 70%, O 20%"}, {"frequency_cm-1": 371, "symmetry": "Ag", "relative_intensity": null, "raman_active": true, "kinetic_energy": "N 70%, Li 28%", "motion": "turns PON₃ groups"}, {"frequency_cm-1": 377, "symmetry": "Au (∥ c)", "relative_intensity": 6, "raman_active": false, "kinetic_energy": "Li 50%, N 26%"}, {"frequency_cm-1": 393, "symmetry": "Au (∥ c)", "relative_intensity": 6, "raman_active": false, "kinetic_energy": "Li 76%, O 21%"}, {"frequency_cm-1": 396, "symmetry": "Eu (⊥ c)", "relative_intensity": 33, "raman_active": false, "kinetic_energy": "Li 65%, O 25%"}, {"frequency_cm-1": 403, "symmetry": "Eg", "relative_intensity": null, "raman_active": true, "kinetic_energy": "Li 88%"}, {"frequency_cm-1": 409, "symmetry": "Eu (⊥ c)", "relative_intensity": 18, "raman_active": false, "kinetic_energy": "Li 71%, O 18%"}, {"frequency_cm-1": 413, "symmetry": "Au (∥ c)", "relative_intensity": 0, "raman_active": false, "kinetic_energy": "Li 58%, O 34%"}, {"frequency_cm-1": 430, "symmetry": "Au (∥ c)", "relative_intensity": 28, "raman_active": false, "kinetic_energy": "Li 52%, O 40%"}, {"frequency_cm-1": 441, "symmetry": "Eg", "relative_intensity": null, "raman_active": true, "kinetic_energy": "Li 92%"}, {"frequency_cm-1": 449, "symmetry": "Ag", "relative_intensity": null, "raman_active": true, "kinetic_energy": "Li 98%"}, {"frequency_cm-1": 460, "symmetry": "Eu (⊥ c)", "relative_intensity": 4, "raman_active": false, "kinetic_energy": "N 39%, Li 36%, O 25%"}, {"frequency_cm-1": 481, "symmetry": "Eg", "relative_intensity": null, "raman_active": true, "kinetic_energy": "Li 40%, N 36%, O 23%", "motion": "bends PON₃ groups"}, {"frequency_cm-1": 489, "symmetry": "Ag", "relative_intensity": null, "raman_active": true, "kinetic_energy": "Li 86%"}, {"frequency_cm-1": 521, "symmetry": "Eg", "relative_intensity": null, "raman_active": true, "kinetic_energy": "Li 73%, N 22%"}, {"frequency_cm-1": 524, "symmetry": "Ag", "relative_intensity": null, "raman_active": true, "kinetic_energy": "O 46%, Li 41%"}, {"frequency_cm-1": 527, "symmetry": "Au (∥ c)", "relative_intensity": 2, "raman_active": false, "kinetic_energy": "Li 94%"}, {"frequency_cm-1": 529, "symmetry": "Eu (⊥ c)", "relative_intensity": 51, "raman_active": false, "kinetic_energy": "Li 63%, N 33%"}, {"frequency_cm-1": 550, "symmetry": "Ag", "relative_intensity": null, "raman_active": true, "kinetic_energy": "Li 79%"}, {"frequency_cm-1": 554, "symmetry": "Au (∥ c)", "relative_intensity": 21, "raman_active": false, "kinetic_energy": "Li 83%"}, {"frequency_cm-1": 556, "symmetry": "Eg", "relative_intensity": null, "raman_active": true, "kinetic_energy": "Li 55%, N 42%"}, {"frequency_cm-1": 568, "symmetry": "Eu (⊥ c)", "relative_intensity": 8, "raman_active": false, "kinetic_energy": "Li 72%, N 21%"}, {"frequency_cm-1": 568, "symmetry": "Ag", "relative_intensity": null, "raman_active": true, "kinetic_energy": "Li 64%, O 25%"}, {"frequency_cm-1": 584, "symmetry": "Au (∥ c)", "relative_intensity": 19, "raman_active": false, "kinetic_energy": "Li 62%, N 30%"}, {"frequency_cm-1": 591, "symmetry": "Eu (⊥ c)", "relative_intensity": 8, "raman_active": false, "kinetic_energy": "Li 73%, N 21%"}, {"frequency_cm-1": 612, "symmetry": "Eg", "relative_intensity": null, "raman_active": true, "kinetic_energy": "Li 59%, N 26%"}, {"frequency_cm-1": 624, "symmetry": "Ag", "relative_intensity": null, "raman_active": true, "kinetic_energy": "Li 93%"}, {"frequency_cm-1": 632, "symmetry": "Au (∥ c)", "relative_intensity": 2, "raman_active": false, "kinetic_energy": "Li 35%, N 35%, P 23%", "motion": "bends PON₃ groups"}, {"frequency_cm-1": 642, "symmetry": "Eu (⊥ c)", "relative_intensity": 3, "raman_active": false, "kinetic_energy": "Li 48%, N 31%, P 15%"}, {"frequency_cm-1": 667, "symmetry": "Au (∥ c)", "relative_intensity": 12, "raman_active": false, "kinetic_energy": "Li 50%, O 33%, P 16%"}, {"frequency_cm-1": 674, "symmetry": "Eg", "relative_intensity": null, "raman_active": true, "kinetic_energy": "Li 68%, N 21%"}, {"frequency_cm-1": 729, "symmetry": "Ag", "relative_intensity": null, "raman_active": true, "kinetic_energy": "N 48%, Li 30%, P 18%"}, {"frequency_cm-1": 929, "symmetry": "Au (∥ c)", "relative_intensity": 4, "raman_active": false, "kinetic_energy": "N 93%", "motion": "stretches P–N symmetrically"}, {"frequency_cm-1": 935, "symmetry": "Ag", "relative_intensity": null, "raman_active": true, "kinetic_energy": "N 92%", "motion": "stretches P–N symmetrically"}, {"frequency_cm-1": 956, "symmetry": "Eg", "relative_intensity": null, "raman_active": true, "kinetic_energy": "N 60%, P 38%", "motion": "stretches P–N antisymmetrically"}, {"frequency_cm-1": 965, "symmetry": "Eu (⊥ c)", "relative_intensity": 100, "raman_active": false, "kinetic_energy": "N 61%, P 37%", "motion": "stretches P–N antisymmetrically"}]}, "ground_state": {"method": "r²SCAN", "program": "dft", "energy_above_hull_meV_per_atom": 0, "magnetic_order": "none"}, "notes_on_the_results": {"notes": ["The Born charges, as means over directions and each element's atoms, are 0.94 for Li, 3.05 for P, −1.97 for O and −2.23 for N. A line's dipole needn't follow from the mean Born charges, since their principal values run from 0.65 to 1.21 for Li, from −2.94 to −1.56 for O and from −3.09 to −1.67 for N."]}, "run_times": {"this_property": ["r²SCAN DFPT Γ-point phonons, permittivity and Born charges with their ground state (25 atoms, 48 k-points, further k-points of its own for the field's response): 42 s on 16 vCPUs (Intel Xeon)."]}}